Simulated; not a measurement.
{"material": "amorphous Si₇₄Mg₁₈La₈ oxynitride with 27% N", "nominal_atomic_percent": {"La": 3.11, "Mg": 7.01, "N": 16.49, "O": 44.58, "Si": 28.81}, "how_its_cells_were_made": "The learned potential PET-MAD-S 1.6 cooled 6 melts of about 102 atoms (starting temperature 3600 to 4200 K) at 80 to 93 K/ps, with its pressure corrected to DFT's, to 45% of their starting temperature, and then to 300 K in a few ps. VASP, in r²SCAN+rVV10 without spin, then relaxed each glass's atoms and volume at 0 K. Springs kept the hot anions from pairing. So fast a quench leaves more disorder than a real glass has, and the composition may really crystallise or unmix.", "cell": "Number 6 of 6. One cell's values scatter about the glass's.", "atoms_in_the_cell": {"La": 3, "Mg": 8, "N": 17, "O": 45, "Si": 29}, "structure": {"method": "A learned potential's quench, last relaxed in r²SCAN+rVV10 by our DFT code.", "cubic_cell_side_angstrom": 10.709, "positions_angstrom": {"La": [[3.43, 0.38, 6.6], [1.44, 6.33, 10.54], [8.24, 4.33, 5.88]], "Mg": [[8.61, 0.68, 1.5], [4.87, 4.2, 7.08], [6.4, 1.97, 9.76], [0.49, 2.85, 5.8], [7.35, 0.96, 4.47], [3.48, 0.94, 10.64], [8.51, 9.78, 9.18], [4.62, 7.57, 8.66]], "N": [[10.43, 7.32, 8.08], [6.09, 7.19, 5.14], [1.49, 9.68, 7.35], [7.04, 0.31, 8.24], [1.07, 8.62, 9.99], [0.19, 0.79, 5.52], [0.16, 8.23, 1.58], [7.87, 7.94, 9.37], [1.06, 6.19, 6.06], [6.9, 10.66, 2.3], [5.5, 4.43, 5.09], [2.96, 4.51, 7.82], [5.17, 8.65, 2.39], [3.46, 6.79, 5.96], [2.5, 7.14, 8.51], [7.78, 7.81, 1.48], [5.01, 8.94, 7.24]], "O": [[10.26, 3.88, 7.23], [3.43, 7.2, 1.12], [7.82, 8.72, 3.91], [1.96, 2.21, 6.85], [3.29, 4.77, 1.31], [4.4, 2.27, 5.76], [2.51, 9.3, 2.63], [2.34, 2.35, 1.14], [9.14, 2.04, 8.63], [2.76, 6.07, 3.47], [6.44, 3.62, 8.59], [8.3, 5.55, 8.34], [9.53, 10.56, 7.58], [10.29, 1.98, 0.84], [8.17, 1.89, 6.13], [3.84, 9.75, 0.07], [9.67, 6.56, 10.67], [9.48, 10.14, 0.15], [7.64, 8.91, 6.56], [3.96, 9.1, 4.8], [5.2, 1.56, 0.73], [1.22, 7.85, 4.19], [1.26, 0.07, 0.8], [6.86, 5.67, 10.49], [9.96, 6.17, 2.66], [5.6, 5.94, 8.11], [5.9, 2.22, 3.4], [7.85, 2.22, 0.38], [0.91, 1.59, 3.08], [9.7, 4.03, 10.04], [5.51, 7.85, 10.51], [7.65, 5.42, 3.94], [10.28, 8.78, 5.82], [10.66, 9.98, 3.29], [3.51, 1.9, 8.88], [4.24, 0.41, 2.97], [5.3, 5.87, 2.73], [9.09, 3.95, 1.93], [8.88, 6.79, 5.75], [10.19, 4.01, 4.43], [1.01, 4.24, 2.31], [1.07, 2.97, 9.19], [6.06, 0.06, 5.64], [3.43, 3.27, 3.46], [9.03, 1.22, 3.43]], "Si": [[6.93, 8.97, 2.54], [3.8, 6.03, 2.23], [2.42, 2.95, 8.2], [10.24, 3.24, 8.69], [2.52, 3.62, 2.19], [6.1, 5.72, 4.18], [2.16, 6.74, 4.85], [10.38, 7.24, 6.36], [4.43, 8.53, 0.83], [6.41, 9.94, 6.98], [0.08, 10.18, 6.54], [3.99, 9.56, 3.25], [4.8, 3.05, 4.42], [8.41, 1.1, 7.51], [7.66, 7.89, 5.31], [9.1, 6.87, 9.04], [2.47, 6.01, 7.22], [10.47, 0.73, 3.94], [5.59, 1.04, 2.21], [0.99, 8.82, 2.95], [9.14, 3.14, 0.57], [1.3, 8.38, 8.39], [6.76, 5.17, 8.92], [0.97, 1.5, 1.47], [0.25, 9.52, 0.36], [9.46, 7.23, 1.51], [10.19, 4.58, 2.93], [7.06, 7.31, 10.68], [4.71, 7.97, 5.84]]}}, "density": {"method": "The volume that VASP's r²SCAN+rVV10 gave after the learned potential's quench.", "known_error": "It was 4% from the measured density (root mean square) in 45 oxide glasses and dense films.", "g_per_cm3": 3.22}, "thermal_conductivity": {"method": "Calculated by the harmonic theory of Allen and Feldman, in r²SCAN+rVV10 without spin, by our plane-wave PAW DFT code. That relaxed the cell's atoms again at its volume, to 0.003 eV/Å, and found its force constants by perturbation theory, at 500 eV and Γ. They were interpolated to 4×4×4 wavevectors, with the long-ranged forces of the Born charges. A mode's diffusivity sums its couplings to the others by the heat flux, and we gave that sum's delta function a Gaussian's standard deviation of 1.5 meV, which is four spacings of the lower half of the modes. The modes have Bose–Einstein statistics, and the structure is frozen at every temperature. Anharmonicity, the long free paths of sound waves, any electrons' heat and a film's interfaces are left out.", "known_error": "It usually reads low, and it failed its check on films. For about 55 bulk oxide glasses at room temperature, it gave a median 0.8 of the measured value, and 0.65 to 1.1 for eight in ten. About a quarter of those were measured as diffusivities, which we multiplied by our own heat capacities. For 19 oxide and nitride films the median was 0.8 too, but that range was 0.5 to 1.6, and it predicted the changes between one laboratory's films no better than assuming none. In–Zn and In–Ga–Zn oxides read 0.45 to 0.75, and no oxide of Hf or Zr could be checked. Other temperatures are nearly unchecked, and the cold values can be much lower still, as Si₃N₄'s was at 100 K.", "at_300_k_w_per_m_k": 0.992, "along_x_y_and_z_at_300_k_w_per_m_k": [1.02, 0.977, 0.976], "by_temperature_w_per_m_k": {"100 K": 0.429, "150 K": 0.644, "200 K": 0.798, "250 K": 0.909, "300 K": 0.992, "400 K": 1.1, "500 K": 1.17, "600 K": 1.21}}, "dielectric_response": {"method": "Perturbation theory in r²SCAN+rVV10 by our DFT code, on a shifted 2×2×2 mesh, with the ions' part from the harmonic modes at Γ. One soft mode can dominate that part in a cell.", "known_error": "These weren't themselves checked against measurements. In 356 oxide cells both constants were a median 2% above those of a method in VASP, whose static constant erred by about 25% against measured oxides. That one was 1.6 to 1.8 times too high for five of nine films with much La or Zr, and only 0.4 to 0.6 of the four highest measured constants, those of Nb₂O₅, SrTa₂O₆, LaLuO₃ and a bismuth borate.", "electronic_dielectric_constant": 3.09, "static_dielectric_constant": 8.08, "mean_born_charges_e": {"La": 3.91, "Mg": 2.09, "N": -2.19, "O": -1.86, "Si": 3.19}}, "run_times": ["r²SCAN+rVV10 relaxation, perturbation theory with a field and Allen–Feldman sums in our DFT code (102 atoms): 436 s on 16 vCPUs (AMD EPYC)."]}